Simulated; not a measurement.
{"formula": "Fe5Al", "space_group": "C2/m", "property": "relaxed structure and formation energy", "method": {"name": "r²SCAN", "program": "dft", "known_error": "On magnetic metals in our tests, it missed measured formation enthalpies by 0.08 eV per atom and volumes by 2% on average. Its competing phases and elements may have used one too. Put on one zero, their energies agreed within 0.13 meV per atom in nine of ten, but about one magnetic run in fifty ended in another state."}, "notes": ["A learned potential took the relaxation's first steps, and DFT finished it. No distortion of lower symmetry was looked for, except any that an order of spins or orbitals brings, so the crystal may be unstable against one.", "The hull is built from a list of measured and predicted phases of these elements, in the same method. Most of those were relaxed by a learned potential and then loosely by DFT, which in a few left the potential's cell as it was.", "In our tests the cohesive energies of 22 transition metals missed by 0.4 eV per atom on average, and a compound carries its elements' errors in proportion.", "The states at the Fermi level are averaged over about 0.1 eV.", "A label such as Fe1 counts that element's sites, in the structure's order.", "The formation energy is relative to ferromagnetic bcc Fe and fcc Al.", "r²SCAN puts the magnetic metals Cr, Fe and Co too low in energy beside many of their compounds, so one that has been made can seem unstable, most of all where that element is among its competing phases. In our tests, the formation energies of CoSb, Co₂P, Zr₂Co, HfCo₂, FeGe, FeSi and Cr₃Si lay about 0.1 to 0.2 eV per atom above measured ones, but those of Pt's alloys with Cr or Fe (CrPt₃, FePt, FePt₃ and Fe₃Pt) lay about as far below.", "r²SCAN can give a metal moments that are too large, or that the real one lacks, and can choose the wrong order."], "structure": {"cell": {"a": 8.848, "b": 2.957, "c": 5.811, "beta": 108.47}, "sites": [["Fe", "2a", 0, 0, 0], ["Fe", "4i", 0.3256, 0, 0.6719], ["Fe", "4i", 0.3329, 0, 0.161], ["Al", "2c", 0, 0, 0.5]], "relaxed_in": "r²SCAN", "before_relaxation": {"source": "a calculated one from the Alexandria database", "space_group": "C2/m", "cell": {"a": 8.952, "b": 2.865, "c": 5.809, "beta": 108.91}, "sites": [["Fe", "2a", 0, 0, 0], ["Fe", "4i", 0.3256, 0, 0.6711], ["Fe", "4i", 0.3322, 0, 0.1578], ["Al", "2c", 0, 0, 0.5]]}}, "values": {"formation_energy_eV_per_atom": -0.1, "energy_above_hull_meV_per_atom": 38, "cohesive_energy_eV_per_atom": 4.59, "band_gap_eV": 0.0, "states_at_fermi_level_per_eV_per_atom": 0.65, "unenhanced_sommerfeld_coefficient_mJ_per_K2_per_mol_of_atoms": 1.54, "density_g_per_cm3": 7.05, "volume_Å3_per_atom": 12.02, "magnetic_order": "ferromagnetic", "kind_of_order_is_decided_in_this_method": true, "net_moment_μB_per_formula_unit": 12.57, "dimensions_of_bonding": 3, "is_polar": false, "nearest_neighbours_Å": {"Fe–Fe": 2.44, "Fe–Al": 2.53}, "neighbours": {"Fe1": "10 Fe (4 at 2.47, 4 at 2.52 and 2 at 2.79 Å) and 2 Al at 2.91 Å", "Fe2": "8 Fe (6 at 2.44 to 2.52 and 2 at 2.82 to 2.87 Å) and 3 Al (2 at 2.56 and 1 at 2.73 Å)", "Fe3": "9 Fe (6 at 2.44 to 2.47 and 3 at 2.79 to 2.87 Å) and 2 Al at 2.53 Å", "Al": "12 Fe at 2.53 to 2.91 Å and 2 Al at 2.96 Å"}, "lowest_mixture_of_other_formulas": [{"formula": "Fe13Al2", "space_group": "P-1", "share_of_atoms": 0.714, "formation_energy_eV_per_atom": -0.108, "structure_is_from": "our own calculations"}, {"formula": "Fe3Al", "space_group": "R-3m", "share_of_atoms": 0.286, "formation_energy_eV_per_atom": -0.188, "structure_is_from": "our own calculations"}], "energy_above_that_mixture_meV_per_atom": 31}, "notes_on_the_results": {"notes": ["The crystal lies 38 meV per atom above another structure of this formula, one built by analogy with a form of Fe₄GaAl, in space group C2/m too but with its atoms arranged differently. That structure has a formation energy of −0.138 eV per atom and 11.9 Å³ per atom, and is listed with 6 atoms in its primitive cell. On its own mesh of k-points, that structure's gap is zero in r²SCAN.", "The relaxed crystal is itself among the listed phases, one from Alexandria."]}, "run_times": {"relaxation_and_ground_state": ["The learned potential PET-OMat, first guess at the structure, which DFT may not use (6 atoms): 8 s on 4 vCPUs (Intel Xeon).", "r²SCAN single point, 10 runs (6 atoms): from 5 s (480 k-points, light settings) to 24 s (480 k-points, spin-polarised, light settings) on 4 vCPUs (AMD EPYC), summing to 2.3 min.", "r²SCAN single point, 23 runs (spin-polarised): from 5 s to 17 s (both of those: 12 atoms, 240 k-points, light settings) on 16 vCPUs, summing to 3.6 min.", "r²SCAN relaxation, 4 runs (spin-polarised): from 15 s (6 atoms, 540 k-points, 7 steps) to 39 s (24 atoms, 150 k-points, 7 steps) on 16 vCPUs (AMD EPYC), summing to 1.8 min.", "r²SCAN single point with band energies, 2 runs (6 atoms, 1,152 k-points, spin-polarised): 22 s (bands at 435 k-points) and 31 s (bands at 434 k-points) on 16 vCPUs.", "Together these used 1.8 vCPU-hours."]}}